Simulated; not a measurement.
{"formula": "YAuGa", "space_group": "Pnma", "property": "plasma frequency and Fermi velocity", "method": {"name": "r²SCAN", "program": "The DFT code and BoltzTraP2 26.3.1", "known_error": "In our tests on 28 metals, its plasma frequencies missed the measured ones by 13% in the median and were mostly too high, most of all in the magnets Fe and FeSn, at 1.7 and 2.6 times the measured."}, "notes": ["BoltzTraP2 interpolated the bands from 2565 irreducible k-points. The sums over the Fermi surface are at 300 K, without spin–orbit coupling. The plasma frequency is Drude's, unscreened. All electrons are taken to have one mean free path λ, which isn't calculated. Correlations that make electrons heavier are left out."], "caution": "The crystal's structure or ground state is in some doubt; see the notes after the results.", "values": {"plasma_frequency_eV": 4.0, "rms_fermi_velocity_1e5_m_per_s": 5.7, "resistivity_times_mean_free_path_1e-16_ohm_m2": 18.6, "lowest_plasma_frequency_eV": 3.71, "highest_plasma_frequency_eV": 4.51, "resistivity_times_mean_free_path_along_best_axis_1e-16_ohm_m2": 15.0, "resistivity_times_mean_free_path_along_worst_axis_1e-16_ohm_m2": 24.3}, "structure": {"cell": {"a": 7.14, "b": 4.472, "c": 7.723}, "sites": [["Y", "4c", 0.002, 0.25, 0.2144], ["Au", "4c", 0.2873, 0.25, 0.9156], ["Ga", "4c", 0.1968, 0.25, 0.5854]], "relaxed_in": "r²SCAN", "starting_structure": "a calculated one from the Open Quantum Materials Database"}, "ground_state": {"method": "r²SCAN", "program": "dft", "energy_above_hull_meV_per_atom": 11, "magnetic_order": "none"}, "notes_on_the_results": {"notes": ["The plasma frequency is 4.51 eV along b, 3.72 along a and 3.71 along c, with a root mean square of 4.00. On their own k-mesh, these sums have 0.39 states per eV and atom at the Fermi level.", "The resistivity times λ is 15.0 × 10⁻¹⁶ Ω m² along b, 18.7 along a and 24.3 along c, with a harmonic mean of 18.6.", "The remaining notes are on the crystal's structure and ground state.", "The crystal lies 11 meV per atom above another structure of this formula, one built by analogy with a form of CeAgGa, in space group Imm2."]}, "run_times": {"this_property": ["r²SCAN single point with band energies, 10 runs (12 atoms, 200 k-points): from 10 s (bands at 69 k-points) to 67 s (bands at 1,283 k-points) on 16 vCPUs (Intel Xeon), summing to 5.6 min.", "BoltzTraP2, band interpolation and Boltzmann transport, 5 runs (12 atoms, 6 bands): from 3 s (69 irreducible k-points) to 38 s (2,565 irreducible k-points) on 4 vCPUs (AMD EPYC), summing to 58 s.", "Together these used 93 vCPU-minutes."]}}